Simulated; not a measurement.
{"formula": "Y2Fe2Si2C", "space_group": "C2/m", "property": "shifts of the vibrations at Γ with pressure", "method": {"name": "harmonic modes at Γ, from force constants by displacements in r²SCAN, in cells with 2% less and more volume, with the shape and atoms relaxed, in the same magnetic order", "program": "The DFT code, with our own scripts for the modes and their slopes", "known_error": "In our only test on a metal, Sb, the slope was nearly twice the measured one, while in 14 insulators without moments, half of 62 measured slopes, all under 10 cm⁻¹ per GPa, were met within 0.4."}, "notes": ["A Grüneisen parameter is −d ln ν/d ln V, and a slope is that times the frequency over the bulk modulus, both at zero pressure and 0 K.", "In our tests, two codes' Grüneisen parameters differed by up to 0.15 for lines above 170 cm⁻¹, and mostly by up to 0.4 for those from 90 to 150, and none under 90 was compared. For a line near 90 cm⁻¹ that pressure softens fast, they were −5.9 and −4.4.", "In our tests on 20 non-magnetic metals in r²SCAN, 1.5 times the k-points along each axis changed the highest line's Grüneisen parameter by 3% or less in 18, and by 10 and 14% in the other two.", "The magnetic order lowers the symmetry, and so splits some lines. Their means are given.", "The cell's angles change too, so the axes' changes needn't add up to the volume's.", "The k-points can move a metal's low modes far: in our tests a denser mesh raised one by half in one metal, and made a large imaginary one real in another.", "The remaining notes are on the crystal's structure and ground state.", "r²SCAN can give a metal moments that are too large, or that the real one lacks, and can choose the wrong order."], "caution": "Some of these results are doubtful; see the notes after them.", "values": {"highest_mode_slope_cm-1_per_GPa": 5.1, "highest_mode_gruneisen_parameter": 0.66, "least_gruneisen_parameter_of_modes_from_50_cm-1": 0.66, "modes": [{"frequency_cm-1": 139, "symmetry": "Ag", "allowed_in": "Raman", "gruneisen_parameter": 1.7, "slope_cm-1_per_GPa": 2.2, "kinetic_energy_and_motion": "Y 87%"}, {"frequency_cm-1": 160, "symmetry": "Bg", "allowed_in": "Raman", "gruneisen_parameter": 1.9, "slope_cm-1_per_GPa": 2.9, "kinetic_energy_and_motion": "Y 99%"}, {"frequency_cm-1": 168, "symmetry": "Bu", "allowed_in": "infrared", "gruneisen_parameter": 1.6, "slope_cm-1_per_GPa": 2.6, "kinetic_energy_and_motion": "Y 48%, Fe 38%"}, {"frequency_cm-1": 181, "symmetry": "Ag", "allowed_in": "Raman", "gruneisen_parameter": 1.28, "slope_cm-1_per_GPa": 2.2, "kinetic_energy_and_motion": "Y 88%"}, {"frequency_cm-1": 190, "symmetry": "Bu", "allowed_in": "infrared", "gruneisen_parameter": 1.46, "slope_cm-1_per_GPa": 2.6, "kinetic_energy_and_motion": "Fe 48%, Y 45%"}, {"frequency_cm-1": 194, "symmetry": "Bg", "allowed_in": "Raman", "gruneisen_parameter": 1.44, "slope_cm-1_per_GPa": 2.6, "kinetic_energy_and_motion": "Fe 73%, Si 26%; turns Fe₂C groups"}, {"frequency_cm-1": 194, "symmetry": "Au", "allowed_in": "infrared", "gruneisen_parameter": 1.7, "slope_cm-1_per_GPa": 3.1, "kinetic_energy_and_motion": "Y 48%, Fe 39%"}, {"frequency_cm-1": 204, "symmetry": "Ag", "allowed_in": "Raman", "gruneisen_parameter": 1.46, "slope_cm-1_per_GPa": 2.8, "kinetic_energy_and_motion": "Fe 84%, Si 16%; turns Fe₂C groups"}, {"frequency_cm-1": 259, "symmetry": "Ag", "allowed_in": "Raman", "gruneisen_parameter": 2.55, "slope_cm-1_per_GPa": 6.2, "kinetic_energy_and_motion": "Si 64%, Y 22%"}, {"frequency_cm-1": 286, "symmetry": "Bu", "allowed_in": "infrared", "gruneisen_parameter": 1.23, "slope_cm-1_per_GPa": 3.3, "kinetic_energy_and_motion": "Si 81%"}, {"frequency_cm-1": 317, "symmetry": "Ag", "allowed_in": "Raman", "gruneisen_parameter": 1.56, "slope_cm-1_per_GPa": 4.7, "kinetic_energy_and_motion": "Si 77%, Fe 20%; stretches Fe–Si"}, {"frequency_cm-1": 337, "symmetry": "Bu", "allowed_in": "infrared", "gruneisen_parameter": 1.59, "slope_cm-1_per_GPa": 5.0, "kinetic_energy_and_motion": "Si 70%, Fe 28%; stretches Fe–Si"}, {"frequency_cm-1": 356, "symmetry": "Ag", "allowed_in": "Raman", "gruneisen_parameter": 1.26, "slope_cm-1_per_GPa": 4.2, "kinetic_energy_and_motion": "Fe 79%, Si 21%; stretches Fe–C symmetrically"}, {"frequency_cm-1": 393, "symmetry": "Au", "allowed_in": "infrared", "gruneisen_parameter": 1.36, "slope_cm-1_per_GPa": 5.0, "kinetic_energy_and_motion": "Si 71%, Fe 25%; stretches Fe–Si"}, {"frequency_cm-1": 406, "symmetry": "Bg", "allowed_in": "Raman", "gruneisen_parameter": 1.29, "slope_cm-1_per_GPa": 4.9, "kinetic_energy_and_motion": "Si 74%, Fe 26%; stretches Fe–Si"}, {"frequency_cm-1": 424, "symmetry": "Bu", "allowed_in": "infrared", "gruneisen_parameter": 0.97, "slope_cm-1_per_GPa": 3.9, "kinetic_energy_and_motion": "C 93%; bends Fe₂C groups"}, {"frequency_cm-1": 465, "symmetry": "Au", "allowed_in": "infrared", "gruneisen_parameter": 1.6, "slope_cm-1_per_GPa": 7.0, "kinetic_energy_and_motion": "C 93%; bends Fe₂C groups"}, {"frequency_cm-1": 829, "symmetry": "Bu", "allowed_in": "infrared", "gruneisen_parameter": 0.66, "slope_cm-1_per_GPa": 5.1, "kinetic_energy_and_motion": "C 91%; stretches Fe–C antisymmetrically"}], "bulk_modulus_GPa": 107, "percent_change_of_axes_for_1_percent_of_volume": {"a": 0.38, "b": 0.25, "c": 0.36}}, "structure": {"cell": {"a": 10.711, "b": 3.938, "c": 6.812, "beta": 130.12}, "sites": [["Y", "4i", 0.4413, 0, 0.707], ["Fe", "4i", 0.2007, 0, 0.0978], ["Si", "4i", 0.1595, 0, 0.7143], ["C", "2a", 0, 0, 0]], "relaxed_in": "r²SCAN", "starting_structure": "a calculated one from the Materials Project"}, "ground_state": {"method": "r²SCAN", "program": "dft", "energy_above_hull_meV_per_atom": 0, "magnetic_order": "antiferromagnetic"}, "notes_on_the_results": {"notes": ["If it's really a metal, free electrons largely hide the infrared lines.", "A separate calculation of its harmonic spectrum, by frozen waves, found no imaginary mode at its own wavevectors.", "The remaining notes are on the crystal's structure and ground state.", "In its magnetic order, a distortion shifts atoms by up to 0.02 Å, which is averaged out in the structure that is given."]}, "run_times": {"this_property": ["r²SCAN relaxation in a fixed cell, 11 runs (14 atoms, 486 k-points, spin-polarised): from 79 s (3 steps) to 2.6 min (5 steps) on 16 vCPUs (AMD EPYC), summing to 20 min.", "r²SCAN finite-difference Γ-point phonons with their ground state, 3 runs (14 atoms, 486 k-points, spin-polarised): 68 to 78 min each on 16 vCPUs (AMD EPYC), summing to 3.6 h.", "Together these used 63 vCPU-hours."]}}